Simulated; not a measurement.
{"material": "amorphous SiO₂/largely crystalline HfO₂ with an oxide layer of 50% Ga and 50% Ta", "family": "dipole layers between amorphous silica and largely crystalline hafnia", "design": {"dopant": "Ta", "codopant": "Ga", "share": 50}, "added_cations_1e14_per_cm2": {"Ga": 3.63, "Ta": 3.63}, "method": "Learned potentials made this structure. NEP89 quenched the two films, and PET-MAD relaxed them, and then, with every mass set to 25 u, melted the middle of the stack at 5000 K, held it at 3200 K for 4.5 ps, cooled it to 1400 K in 9 ps and then to 100 K, and relaxed it. r²SCAN at 500 eV (PAW, Γ point, dipole correction) then relaxed it for up to 12 steps, towards 0.12 eV/Å. Atoms tagged 0 stayed where the potentials put them, and those tagged 2 moved as one body. The undoped stacks' and crystalline oxides' values were calculated beforehand in the DFT code, with the same PAW files. A threshold shift is the vacuum step of a blank, which is the same stack with a layer of HfO₂, less this stack's.", "check_against_measurements": "This method missed its check: for six elements, differences between mean shifts were 0.32 V off, where 0.25 was allowed and predicting no change gives 0.44. That supports a large change's direction, and not its size. The other quantities are unchecked. No measured shift was compared for Ga.", "limits": "There is no silicon channel, gate metal or fixed charge, and the layer was put at the interface by hand. The potentials have no explicit long-range electrostatics. PET-MAD's energies favour large dipoles more than r²SCAN's do, so it probably exaggerates differences between layers. The slab's free faces can set its gap. The melt's height is fixed by an assumed volume for each oxide, which the added thickness mostly repeats.", "note": "This is one small glass. Its step scatters from glass to glass by 0.6 to 1.2 V, depending on the layer, so only the mean of many is a prediction. A state's shares are as the DFT code divides it among the atoms, and another division would give other shares.", "zero_of_the_shifts": "The blank only adds HfO₂ to HfO₂, which should shift nothing, yet its vacuum step lies 0.26 ± 0.05 V from that of the stack with no layer, for an unknown cause. So the zero of these shifts is unsure by about that much, and those from the blank were mostly more negative than the measured ones.", "threshold_shift_of_all_cells_V": {"mean": 0.022, "standard_error": 0.058, "cells": 127, "mean_from_the_stack_with_no_layer": 0.29}, "r2SCAN": {"vacuum_step_hafnia_less_silica_eV": -2.528, "slab_gap_eV": 3.823, "highest_filled_state_shares": {"Si": 0.01, "O": 0.94, "Hf": 0.0, "Ta": 0.0, "Ga": 0.05}, "lowest_empty_state_shares": {"Si": 0.01, "O": 0.39, "Hf": 0.17, "Ta": 0.41, "Ga": 0.02}, "threshold_shift_V": 0.596, "largest_force_left_eV_per_angstrom": 1.009, "dopants": {"Ga": {"effective_coordination_number": 3.82, "oxygen_bond_angstrom": 1.864, "share_of_its_oxygens_on_Si": 0.67, "share_of_its_oxygens_on_Hf": 0.17}, "Ta": {"effective_coordination_number": 4.78, "oxygen_bond_angstrom": 1.913, "share_of_its_oxygens_on_Si": 0.12, "share_of_its_oxygens_on_Hf": 0.59}}, "Si_O_Si_bridges": 43, "oxygens_on_one_Si": 10, "O_O_bonds": 0}, "structure_from_the_learned_potentials": {"cell_angstrom": [10.5, 10.5, 29.0], "elements": "Si O O O O Si Si O O O Si O Si O O Si Si O Si Si O O O O O O O Si O O Si O O O O O O O Si O Si Si O O Si O Si O O O O Si O O O O Si O O O Si O O Si O O Si O O Si Si Si O Hf Hf O O O O O O O O Hf O Hf O O O O O Hf O Hf O Hf O O O O O Hf Hf O O Hf Hf O O O O O Hf Hf O O O O Hf Hf O O O O Hf Hf O O O O Hf Hf O O Hf Hf O Hf Hf O O O Hf O Ta Ga Ta O O O O O O O O Ga Ga Ta O Ga Ta O O O O O O O", "tags": "000001011011011100101010101100101100001101100101011011011110000110100100221222121111112221212121122121112212111222111122122112111222222112212211111111111111111111111111", "positions_angstrom": [[2.89, 8.423, 5.694], [7.888, 6.806, 6.042], [8.286, 2.009, 7.02], [9.665, 8.575, 5.546], [4.387, 8.602, 5.118], [0.209, 3.244, 12.442], [6.776, 9.222, 8.575], [4.262, 3.858, 9.153], [2.279, 5.779, 15.506], [8.072, 8.752, 7.711], [0.482, 9.728, 12.285], [0.306, 5.677, 10.13], [1.938, 3.24, 6.76], [6.747, 0.165, 9.318], [6.403, 3.591, 12.943], [9.204, 5.696, 9.824], [1.843, 8.073, 8.235], [3.144, 2.26, 6.281], [8.584, 8.236, 11.438], [1.388, 6.0, 6.235], [5.93, 2.584, 10.585], [4.971, 0.527, 5.528], [2.101, 9.371, 12.125], [1.742, 9.541, 5.336], [8.409, 4.597, 10.672], [8.966, 5.626, 8.23], [8.792, 7.171, 10.279], [9.236, 3.162, 14.921], [0.643, 9.047, 7.693], [0.4, 2.81, 6.456], [10.131, 1.444, 10.147], [2.182, 4.626, 5.998], [4.406, 8.127, 11.451], [0.587, 4.798, 12.579], [7.006, 9.18, 5.283], [5.868, 2.868, 5.973], [1.496, 6.551, 7.767], [10.315, 5.756, 5.938], [2.798, 8.14, 11.296], [6.267, 8.084, 9.61], [8.16, 8.385, 6.117], [7.527, 0.438, 10.713], [9.385, 2.974, 13.321], [10.125, 0.452, 6.066], [8.85, 5.644, 6.606], [2.839, 1.961, 10.397], [0.329, 9.528, 6.156], [2.259, 8.249, 9.763], [4.987, 1.571, 8.032], [0.233, 2.789, 10.889], [2.099, 6.814, 11.895], [9.874, 1.693, 7.038], [0.321, 0.235, 10.989], [8.48, 9.639, 10.697], [2.157, 7.042, 5.258], [5.746, 5.868, 11.033], [5.872, 7.453, 11.061], [2.491, 4.5, 10.852], [9.984, 8.418, 12.272], [5.635, 9.435, 7.448], [4.702, 1.822, 6.439], [6.578, 3.609, 8.334], [3.113, 8.473, 7.31], [1.347, 5.519, 11.337], [0.245, 10.432, 13.681], [1.97, 3.516, 8.345], [2.821, 3.442, 9.698], [10.328, 1.296, 8.522], [8.047, 4.34, 6.142], [5.433, 2.769, 9.059], [7.188, 3.207, 6.864], [5.518, 9.542, 5.835], [3.489, 2.138, 22.054], [10.488, 0.667, 23.447], [3.322, 7.435, 19.646], [6.985, 2.137, 22.059], [5.234, 4.625, 23.824], [5.24, 7.066, 23.875], [4.928, 8.752, 20.196], [5.241, 9.874, 23.82], [5.011, 2.088, 16.253], [6.909, 4.083, 18.309], [6.972, 7.274, 19.076], [3.749, 0.381, 19.844], [8.22, 9.783, 15.44], [0.226, 5.017, 19.765], [10.486, 4.665, 21.867], [10.483, 7.388, 22.062], [10.494, 9.916, 21.863], [8.431, 0.46, 19.449], [1.741, 9.871, 23.818], [6.78, 8.533, 15.898], [3.486, 4.666, 21.868], [3.545, 4.234, 19.68], [10.487, 2.14, 22.061], [6.81, 5.404, 19.864], [1.726, 8.63, 20.152], [3.487, 7.386, 22.064], [8.735, 4.625, 23.823], [8.88, 5.827, 19.729], [6.991, 7.384, 22.056], [1.453, 2.173, 18.445], [8.933, 7.224, 18.157], [2.05, 5.916, 20.012], [1.741, 1.813, 23.87], [3.49, 0.667, 23.445], [7.205, 2.16, 19.509], [8.733, 7.069, 23.882], [8.848, 8.611, 20.244], [7.414, 1.814, 17.458], [8.615, 3.272, 20.301], [3.493, 9.911, 21.864], [6.987, 5.918, 23.451], [8.735, 3.255, 22.349], [5.463, 3.455, 20.264], [3.737, 10.256, 17.944], [1.403, 2.334, 13.212], [0.063, 0.812, 18.003], [6.986, 0.669, 23.45], [8.736, 8.505, 22.347], [5.771, 0.696, 19.814], [1.734, 4.621, 23.823], [8.741, 9.878, 23.815], [3.461, 7.449, 17.7], [8.755, 0.249, 17.064], [1.736, 8.502, 22.347], [9.798, 9.02, 17.912], [1.687, 0.683, 19.899], [4.783, 5.911, 19.74], [5.235, 1.818, 23.877], [5.236, 3.257, 22.349], [5.24, 8.503, 22.348], [1.731, 7.063, 23.876], [6.988, 9.914, 21.866], [10.482, 5.917, 23.452], [6.941, 9.344, 19.668], [1.65, 3.418, 20.226], [1.738, 3.255, 22.347], [3.484, 5.916, 23.454], [0.208, 6.114, 17.815], [8.735, 1.818, 23.876], [6.988, 4.662, 21.868], [10.49, 9.958, 19.649], [2.376, 0.45, 15.468], [4.05, 0.449, 16.226], [0.887, 1.212, 14.768], [1.112, 4.689, 16.656], [7.117, 7.893, 12.112], [7.014, 9.516, 17.659], [7.708, 3.501, 15.32], [5.194, 4.765, 16.438], [5.193, 9.83, 15.417], [3.511, 2.242, 18.92], [4.201, 1.448, 13.189], [1.677, 2.848, 16.462], [2.82, 1.681, 12.154], [5.788, 1.981, 12.466], [6.386, 3.342, 16.601], [7.943, 7.031, 16.506], [6.74, 4.378, 11.358], [3.906, 6.19, 16.391], [10.171, 4.382, 15.44], [8.565, 1.647, 10.454], [0.154, 3.71, 18.247], [9.742, 1.744, 15.596], [2.868, 4.766, 17.811], [6.742, 0.496, 12.096], [5.105, 7.229, 15.484]]}, "structure_after_r2SCAN": {"cell_angstrom": [10.5, 10.5, 29.0], "elements": "Si O O O O Si Si O O O Si O Si O O Si Si O Si Si O O O O O O O Si O O Si O O O O O O O Si O Si Si O O Si O Si O O O O Si O O O O Si O O O Si O O Si O O Si O O Si Si Si O Hf Hf O O O O O O O O Hf O Hf O O O O O Hf O Hf O Hf O O O O O Hf Hf O O Hf Hf O O O O O Hf Hf O O O O Hf Hf O O O O Hf Hf O O O O Hf Hf O O Hf Hf O Hf Hf O O O Hf O Ta Ga Ta O O O O O O O O Ga Ga Ta O Ga Ta O O O O O O O", "tags": "000001011011011100101010101100101100001101100101011011011110000110100100221222121111112221212121122121112212111222111122122112111222222112212211111111111111111111111111", "positions_angstrom": [[2.89, 8.423, 5.694], [7.888, 6.806, 6.042], [8.286, 2.009, 7.02], [9.665, 8.575, 5.546], [4.387, 8.602, 5.118], [0.279, 3.255, 12.234], [6.776, 9.222, 8.575], [4.267, 3.875, 9.143], [2.377, 5.774, 14.952], [8.072, 8.752, 7.711], [0.421, 9.768, 12.221], [0.243, 5.821, 10.162], [1.938, 3.24, 6.76], [6.82, 0.165, 9.314], [6.144, 3.583, 12.955], [9.146, 5.731, 9.83], [1.843, 8.073, 8.235], [3.144, 2.26, 6.281], [8.586, 8.242, 11.469], [1.388, 6.0, 6.235], [5.928, 2.594, 10.579], [4.971, 0.527, 5.528], [2.126, 9.546, 12.064], [1.742, 9.541, 5.336], [8.359, 4.626, 10.693], [8.966, 5.626, 8.23], [8.653, 7.193, 10.283], [9.262, 3.25, 14.544], [0.643, 9.047, 7.693], [0.4, 2.81, 6.456], [10.122, 1.474, 10.102], [2.182, 4.626, 5.998], [4.412, 8.198, 11.496], [0.658, 4.791, 12.487], [7.006, 9.18, 5.283], [5.868, 2.868, 5.973], [1.496, 6.551, 7.767], [10.315, 5.756, 5.938], [2.815, 8.218, 11.29], [6.257, 8.147, 9.677], [8.16, 8.385, 6.117], [7.526, 0.472, 10.735], [9.366, 2.966, 12.96], [10.125, 0.452, 6.066], [8.85, 5.644, 6.606], [2.948, 1.998, 10.447], [0.329, 9.528, 6.156], [2.27, 8.295, 9.764], [4.987, 1.571, 8.032], [0.297, 2.848, 10.675], [2.09, 6.919, 11.907], [9.874, 1.693, 7.038], [0.36, 0.271, 10.914], [8.494, 9.692, 10.844], [2.157, 7.042, 5.258], [5.754, 5.92, 11.127], [5.878, 7.502, 11.125], [2.503, 4.646, 10.729], [10.065, 8.364, 12.186], [5.635, 9.435, 7.448], [4.702, 1.822, 6.439], [6.578, 3.609, 8.334], [3.113, 8.473, 7.31], [1.363, 5.616, 11.289], [0.113, 10.516, 13.555], [1.97, 3.516, 8.345], [2.825, 3.458, 9.702], [10.328, 1.296, 8.522], [8.047, 4.34, 6.142], [5.422, 2.779, 9.046], [7.188, 3.207, 6.864], [5.518, 9.542, 5.835], [3.563, 2.11, 21.46], [10.562, 0.64, 22.853], [3.386, 7.375, 19.074], [7.058, 2.11, 21.464], [5.307, 4.597, 23.23], [5.313, 7.038, 23.28], [4.987, 8.729, 19.56], [5.314, 9.847, 23.226], [5.05, 2.192, 15.584], [6.998, 4.063, 17.783], [7.046, 7.242, 18.452], [3.885, 0.341, 19.06], [8.302, 9.846, 14.86], [0.277, 4.961, 19.18], [10.559, 4.638, 21.273], [10.557, 7.361, 21.467], [10.568, 9.889, 21.268], [8.458, 0.43, 18.806], [1.815, 9.844, 23.224], [6.904, 8.54, 15.191], [3.56, 4.638, 21.274], [3.616, 4.202, 19.11], [10.56, 2.112, 21.466], [6.884, 5.401, 19.279], [1.765, 8.564, 19.549], [3.561, 7.359, 21.47], [8.808, 4.597, 23.228], [8.948, 5.796, 19.124], [7.065, 7.357, 21.461], [1.549, 2.124, 17.863], [9.002, 7.2, 17.533], [2.108, 5.863, 19.438], [1.815, 1.786, 23.276], [3.563, 0.64, 22.851], [7.261, 2.162, 18.93], [8.806, 7.042, 23.288], [8.913, 8.596, 19.651], [7.37, 1.813, 16.872], [8.73, 3.224, 19.709], [3.567, 9.884, 21.269], [7.061, 5.891, 22.857], [8.809, 3.227, 21.755], [5.535, 3.43, 19.692], [3.974, 10.494, 17.11], [1.406, 2.288, 12.99], [0.12, 0.785, 17.453], [7.06, 0.642, 22.855], [8.81, 8.477, 21.752], [5.867, 0.674, 19.245], [1.808, 4.594, 23.228], [8.814, 9.85, 23.22], [3.562, 7.481, 17.138], [8.77, 0.26, 16.538], [1.81, 8.475, 21.752], [9.886, 8.979, 17.322], [1.827, 0.598, 19.242], [4.847, 5.889, 19.177], [5.308, 1.79, 23.283], [5.31, 3.229, 21.755], [5.314, 8.475, 21.754], [1.804, 7.036, 23.282], [7.061, 9.887, 21.272], [10.556, 5.89, 22.858], [7.007, 9.315, 19.037], [1.716, 3.366, 19.644], [1.811, 3.228, 21.753], [3.558, 5.889, 22.86], [0.305, 6.085, 17.239], [8.808, 1.79, 23.282], [7.062, 4.635, 21.273], [10.605, 9.89, 19.04], [2.297, 0.172, 14.974], [4.113, 0.534, 15.256], [0.896, 1.312, 14.62], [1.246, 4.706, 16.127], [7.126, 7.94, 12.22], [7.081, 9.444, 17.037], [7.831, 3.835, 14.958], [5.292, 4.889, 16.066], [5.337, 9.804, 14.739], [3.605, 2.261, 18.36], [4.077, 1.222, 13.209], [1.738, 2.733, 15.855], [2.675, 1.239, 12.059], [5.626, 1.954, 12.418], [6.406, 3.389, 16.051], [8.062, 7.044, 15.86], [6.684, 4.372, 11.383], [4.008, 6.258, 15.801], [10.319, 4.408, 14.93], [8.578, 1.671, 10.486], [0.254, 3.67, 17.653], [9.65, 1.85, 15.277], [2.911, 4.72, 17.247], [6.674, 0.53, 12.08], [5.155, 7.232, 14.8]]}, "run_times": ["melt and quench of 2 cells with the learned potential PET-MAD, 64 runs (168 atoms): 1,980 to 5,431 s each on 4 vCPUs (AMD EPYC, Intel Xeon).", "r²SCAN relaxation, 128 runs (168 atoms): 87 to 1,129 s each on 16 vCPUs (AMD EPYC, Intel Xeon).", "HSE06 single point, 4 runs (168 atoms): 411 to 964 s each on 16 vCPUs (AMD EPYC, Intel Xeon)."]}